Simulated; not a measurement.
{"formula": "ZrTiAu4", "space_group": "P4/mmm", "property": "a calculation that gave no result", "of": {"calculation": "magnetocrystalline anisotropy", "settings": {"functional": "r2SCAN", "self-consistent": false}}, "method": {"name": "magnetocrystalline anisotropy, for the crystal as relaxed in r²SCAN", "program": "dft"}, "notes": ["The remaining notes are on the crystal's structure and ground state.", "r²SCAN can give a metal moments that are too large, or that the real one lacks, and can choose the wrong order."], "structure": {"cell": {"a": 3.511, "c": 8.697}, "sites": [["Zr", "1a", 0, 0, 0], ["Ti", "1d", 0.5, 0.5, 0.5], ["Au", "2g", 0, 0, 0.3393], ["Au", "2h", 0.5, 0.5, 0.1734]], "relaxed_in": "r²SCAN", "starting_structure": "a calculated one from the Alexandria database"}, "ground_state": {"method": "r²SCAN", "program": "dft", "energy_above_hull_meV_per_atom": 12, "magnetic_order": "ferromagnetic"}, "notes_on_the_results": {"notes": ["The anisotropy is not settled, since the spins' response to spin–orbit coupling could not be solved."]}, "run_times": {"this_calculation": ["r²SCAN single point with force-theorem magnetic anisotropy, stopped by an error (6 atoms, 432 k-points, spin-polarised): 23 s on 16 vCPUs (AMD EPYC)."]}}